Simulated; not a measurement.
{"film": "Ni", "face": "Ni(111)", "precursor": "Ni(CH2CHCH2)2", "co_reactants": ["H2O"], "about": "A calculated cycle of thermal atomic layer deposition (ALD), in growth on one face of the film itself, so it says nothing of nucleation on another material. Its values are calculated, and use a measurement only where they say so. The precursor and the process may never have been tried, and volatility wasn't calculated. * marks an adsorbed species, (g) a gas and (s) a solid. Formulas show which atoms are joined, and no multiple bonds.", "caveat": "In rev-vdW-DF2's tests of this slab with Cl, CO and an adatom, a finer k-mesh than the energies' moved an energy of adsorption by up to 0.01 eV (0.8%), a wider cell (where the site was the same) by 0.007 eV (0.4%), and more held layers by 0.01 eV (0.6%), where the percentages are of those energies' mean size. r²SCAN+rVV10 makes the clean slab a stronger magnet than rev-vdW-DF2 does (0.81 μB an atom against 0.65), and can stand apart on it: counted from CH₄ and H₂, it puts a C atom 0.48 eV higher, against at most 0.13 on the pure metals without spin.", "series": ["Thermal ALD on Ni(111) with H2O, in which the metal's precursor changes", "Thermal ALD on Ni(111) from Ni(CH2CHCH2)2, in which the co-reactant changes", "Thermal ALD from Ni(CH2CHCH2)2 and H2O, in which the film or its face changes"], "conditions": "Ni(CH2CHCH2)2 at 10 Pa for 2 s, then H2O at 100 Pa for 10 s, each followed by 5 s in vacuum.", "method": {"slab": "The slab was cut from the crystal at rev-vdW-DF2's lattice (a = 3.497 Å), and is 6.1 Å thick, with its lowest 50% of atoms held. It's a magnet in rev-vdW-DF2, with up to 0.7 μB on an atom, and the learned potentials that proposed its structures take no spin.", "dft": "Plane-wave PAW DFT in our DFT code. Each adsorbed fragment and each step was calculated alone on a slab about 11 to 14 Å wide. Learned potentials proposed poses and paths, and rev-vdW-DF2 gave the structures and the adsorbates' harmonic vibrations. r²SCAN+rVV10, optB88-vdW and RPBE are single points on those. optB88-vdW is close kin to rev-vdW-DF2, so their agreement shows little. RPBE has no dispersion, and can leave a molecule unbound on those structures, which acts as a false barrier to its landing, so its kinetics means little for bulky precursors.", "network": "The steps were listed by rule: the loss of each ligand, the scissions of small fragments, chosen transfers of H and of ligands, and the ways to volatile products. A step outside that list may be faster. A metal complex or silane that any of our cycles doses is taken only in the pose in which it lands, even where a step makes it on the face. Some have a form that is lower by 0.2 to about 2 eV, so such a step can be far too slow. A larger ligand breaks down only by the one or two routes that a rough search with the learned potential PET-MAD found easiest, and takes H in one order. That choice matters: for one Ru precursor, adding other cycles' carbon fragments cut the growth 7 to 600 times, and the precursor's own deposition thousands of times.", "rates": "Harmonic transition-state theory, on the adsorbates' own modes less a saddle's lowest, with those under 50 cm⁻¹ raised to that, and ideal gases with their full entropy. There's no tunnelling, and equivalent paths count once. Diffusion and a molecule's landing in its adsorbed state are assumed to have no barrier. An atom joins or leaves a solid, with no barrier, as a bare adatom. On a flat face a lone one usually lies well above the solid, so the last ligand may leave more easily at a real step or island. A metal atom can also do so with one of the face's O, as at a kink, and in a further run with one halogen. Either can give etching, which may or may not be real. Where DFT's layers of a compound film's own elements, or of Al or Zn, gather into islands, atoms also pass straight between those and the solids, which can speed etching as well as growth, though a step's values are a lone adatom's. Other atoms first have to leave theirs.", "simulation": "Our own mean-field rate equations, with 15 sites a nm² and nothing fitted to measurements, ran from the clean face for up to 100 cycles. Residues can go on building up for thousands, so even a growth that isn't marked as still changing may later fall, or stop. By-products never return, one with a metal, Si or B but no C or H leaves no faster than its vapour pressure in that functional allows (where it isn't also a reactant, and the calculated solids and 100 Pa of O2 can make it up; RPBE's is often many powers of ten above the others', and can give false etching), and the face keeps its structure. In a cycle, residues stay on top and block the face, and a solid that their chemical potentials favour is only noted. The precursor was also run by itself, on the steps that all its cycles on this face share, and once more with its metal's carbides, nitrides, oxides and phosphides free to grow and one atomic layer of the film within reach. Any carbon of its own can also become graphite, with no barrier, in a third such run, and in no other. In those three its own O, and its N except on a nitride, are crowded as its other fragments are. No other solid has a surface of its own, so the model can miss the growth of an oxide that ends a real window. The cycles ended sooner only where they repeated exactly, or were very slow to integrate. Any others are marked as still changing if their deposit varied by over 5% plus 0.005 atoms a nm² in the last 30, unless they swing. A swing's mean can depend on the time steps. Bare foreign adatoms that are under 1e-20 a site name no solid, unless the face also holds islands of them, or bare carbon chains.", "crowding": "A fragment's binding weakens as in DFT's layers of it, or of one with the same two or more atoms other than H, and steeply beyond the densest, which a small cell can make too sharp for a large ligand. Any other, and NH3, is raised by the layer's spreading pressure times its van der Waals footprint, and if it's volatile by at most its binding. Any attraction in DFT's layers is left out, unless single atoms gather into islands. A gas with a calculated vapour pressure counts as volatile above 1e-4 Pa, a sharp switch that can itself start or stop the growth. Only this cycle's own layers lend their curves, so another cycle on this face may crowd the same fragment differently. A molecule that may lie on top of the layer takes almost no room, so one that evaporates slowly can pile up past a layer. A metal complex's saddle is raised as its reactants are, and any other by the mean of its two sides. There are no hydrogen bonds between unlike species, so NH3 and H2O are hindered too much. In 5678 of our rev-vdW-DF2 calculations of a fragment or a saddle in a layer of another, made after this rule was chosen, the mean rise was 0.52 eV, and 0.80 eV by this rule, whose mean error was 0.50 eV (77% of the rises' mean size). 40% of those layers were of O, CO, Cl or F, and 75% on pure metals. A full layer can jam, since a step's products need their whole size in it, which can give a false lack of growth. Growth can be very sensitive to those sizes: making one residue 7% smaller cut one cycle's a hundredfold, and giving fragments that differ only in H their own sizes, in place of one, moved some onsets by over 200 K, in several functionals alike. The model also assumes that H crowds only H, that bare metal atoms crowd only each other, that a co-reactant's own O, N, halogen, Si, B, Al or Zn species crowd only each other (but for O beside a halide or oxide precursor), and that all the rest crowd each other. In DFT's layers those groups do crowd each other. The assumption stands in for a real layer's defects and for reactions on top of it, so the groups' amounts can add up to more than a real face holds. One further run has a single group. Where a layer was calculated in two cells, and its lone fragment binds more strongly in the wider one than in the narrower, that gain is left out, as is any smaller repulsion."}, "checks_against_measurements": ["This model missed our pass mark against published processes (70% of each outcome right, and temperatures within 50 K, better than guessing their median and 75% in order). So did an earlier version, whose cases guided its changes. It ran at its own doses, on flat faces, and is fitted to no case, but wasn't built blind to any. Growth counted, self-limited or not, at any temperature that the paper tried, unless one foreign solid stayed favoured. The figures are rev-vdW-DF2's. Its new cases are too few for a pass. Of 6 processes that grew the metal, it grew it in 3, but all of those are just old cases with one more dose. In 6 that grew an oxide or a nitride, it grew no metal, but nothing else either. For 7 precursors, its temperatures of decomposition were a mean 219 K from the published ones (42% of the absolute temperature; +162 K with its sign), or 120 K (23%; +40 K) if their carbon can become graphite, against 85 K for guessing their median. Many of the published ones are only upper bounds, and one is disputed. On the old cases, which are no test of the changes, it grew the metal in 19 of the 24 that did (RPBE in 4, and rev-vdW-DF2 in 2 if every adsorbate crowds every other), and wrongly in 3 of the 11 that didn't. It was off by 78 K (16%; +58 K) in 18 lowest reported temperatures of growth, against 47 K for guessing, and by 267 K (50%; +255 K) in 8 of decomposition, or 126 K (24%; +37 K) with graphite, against 86 K. Temperatures outside 50 to 650 °C count as those ends, and without graphite 9 of the 15 precursors didn't decompose below 650 °C. Most of the processes that grew the metal burn the ligands of Ru, Rh or Ir, and none confirms the model's growth from a chloride, or of a silicide or an aluminide.", "The model also missed our pass mark on published processes for Co, Cu, Ni, Pt, W and four nitrides, with no silicide or aluminide among them. They were listed beforehand, but the model was then changed after runs on closely related cycles, and a few weren't calculated. In rev-vdW-DF2 it grew the metal in 13 of 15 that did (7 if every adsorbate crowds every other, and 4 in RPBE), though two of those were only a Cu precursor's own decomposition. The count stayed at 13 until more of nitrogen's steps were added, which made it 14, but that came after these results had been seen, so the gain is no test. It grew the metal in just 2 of 12 more that had been set aside as poorer tests. It grew a conducting nitride in 2 of 10 that did, and only from 450 °C. Of 28 that gave an oxide, another nitride or nothing, it wrongly grew the conductor in 11 (4 with that crowding), and nothing in 14. With O₂ or O₃ as the only co-reactant, all 12 processes of Co, Cu, Ni and W really gave oxides, but it gave the metal in 7. It was off by a mean 122 K (23% of the absolute temperature; +89 K with its sign) in 11 lowest reported temperatures of growth, most of all on the nitrides, against 79 K for guessing their median. In 11 temperatures of decomposition, many only bounds and none on Cu or Ni, it was off by 264 K (51%; +264 K), or 135 K (26%; +84 K) with graphite, against 66 K. Those figures count as 650 °C the 2 that didn't grow below that, and the 7 that didn't decompose (1 with graphite).", "Against the tabulated enthalpies of 26 whole reactions of 12 precursors (halides, carbonyls and RuO₄), for each molecule of precursor, the mean absolute error was 1.57 eV (47% of the mean size) in rev-vdW-DF2, 1.59 (47%) in r²SCAN+rVV10, 1.94 (57%) in optB88-vdW and 1.76 (52%) in RPBE. Every one was too far uphill in every method, so the methods' spread doesn't show this error. VASP repeated three of them in all but RPBE, and was a further 0.05 to 0.36 eV uphill (2% to 13% of the error). In rev-vdW-DF2, 93 differences between them of over 0.3 eV (5.1 on average) were 15% off, and 95% had the right sign. So rev-vdW-DF2 missed our pass mark (0.5 eV and 15%). For 3 that burn two precursors' ligands, the mean absolute error was 5.53 eV (8.9% of the mean size) in rev-vdW-DF2, 4.46 (7.1%) in r²SCAN+rVV10, 5.67 (9.1%) in optB88-vdW and 4.88 (7.8%) in RPBE. So rev-vdW-DF2 missed our pass mark (the same).", "Against 15 barriers of small molecules on Ru, Rh, Ir and NiAl, derived from measurements (three are those of functionals that match molecular beams, one of them RPBE), the mean absolute error was 0.41 eV (46% of the mean size) in rev-vdW-DF2, 0.50 (55%) in r²SCAN+rVV10, 0.35 (39%) in optB88-vdW and 0.16 (18%) in RPBE. On average rev-vdW-DF2 put the 7 from the gas 0.56 eV (77%) too low, the 5 splittings on the surface 0.29 eV (31%) too low and the 3 recombinations 0.28 eV (22%) too high. In rev-vdW-DF2, 29 differences between them of over 0.2 eV (0.87 on average) were 58% off, and 86% had the right sign. So rev-vdW-DF2 missed our pass mark (0.2 eV and 25%, with differences under 50% off and 85% right in sign). RPBE met it. Trends between faces are barely tested. No measured case had a halogen, a precursor or a large ligand, or was on Mo or a silicide.", "Against 9 binding energies of H, O and small molecules on Ru, Rh and Ir, derived from measurements, the mean absolute error was 0.33 eV (29% of the mean size) in rev-vdW-DF2, 0.49 (43%) in r²SCAN+rVV10, 0.33 (29%) in optB88-vdW and 0.29 (25%) in RPBE. In rev-vdW-DF2, all of them were too strong. RPBE's error is mostly that of NH₃ and two alkanes, which it binds too weakly or not at all. In rev-vdW-DF2, 7 differences between them of over 0.2 eV (0.61 on average) were 25% off, and 100% had the right sign. So rev-vdW-DF2 missed our pass mark (0.2 eV and 25%, with differences under 50% off and 85% right in sign). Trends between faces are barely tested. No measured case had a halogen, a precursor or a large ligand, or was on Mo or a compound."], "this_network": {"fragments": 43, "steps": {"with a saddle": 68}, "layers": 11}, "how_steps_are_given": "Each functional's list is the reaction energy and the barrier (electronic, in eV), and log10 of the rate constant per second at 200, 300 and 400 °C. All are for the bare face, and count from reactants that lie apart, so crowding changes them. A rate is the constant times each reactant's coverage, and a landing's is for one site at its dose's pressure. The bonds and the prefactor are rev-vdW-DF2's, and the prefactor goes with the electronic barrier at 300 °C. The lists of fastest steps rank only scissions, chosen transfers and desorption, and not additions or most other reverse steps, which may be faster.", "cycle": {"simulation": "rev-vdW-DF2's at 250 °C", "outcome": "growth; the deposit rises steeply with a longer dose of Ni(CH2CHCH2)2, to several layers", "its last cycle's balance for each Ni atom, to two figures, without traces but with side reactions, which an endless supply of gas can make huge": "Ni(CH2CHCH2)2(g) + 8.3 H2O(g) → Ni(s) + 3.9 CO2(g) + 0.82 C2H2(g) + 0.42 CO(g) + 12 H2(g)", "route": "One closed route along that cycle's net flows, for one unit of Ni. Others run beside it, so its net reaction needn't be the balance.", "net": {"reaction": "Ni(CH2CHCH2)2(g) + 12 H2O(g) → Ni(s) + 6 CO2(g) + 17 H2(g)", "electronic energy, and free energy at 200, 300 and 400 °C with each gas at 1 bar, in eV": {"rev-vdW-DF2": [4.59, -3.27, -4.29, -5.37], "r²SCAN+rVV10": [5.88, -1.98, -3.0, -4.08], "optB88-vdW": [3.97, -3.89, -4.92, -5.99], "RPBE": [4.36, -3.5, -4.53, -5.6]}, "agreement": "The functionals agree on the sign at 300 °C, where they differ by up to 1.92 eV, or 46% of its mean size.", "by_other_methods": {"about": "Enthalpy at 298 K, partly from measurement. The gases and the solid's free atoms are in each method, in Gaussians, with rev-vdW-DF2's vibrations. The atoms condense by their elements' measured enthalpies of sublimation (CRC Handbook, 2000), and a compound forms from its elements in rev-vdW-DF2. It has no spin–orbit coupling, whose lowering of a heavy atom would put deposition further downhill. No rate or simulation uses it. Against the tabulated enthalpies of 12 reductions of gaseous halides and oxides by H₂, the mean absolute error was 0.46 eV (20% of the mean size) in ωB97M-V, 0.55 (23%) in ωB97M(2) and 0.35 (15%) in CCSD(T). So ωB97M-V missed our pass mark (0.5 eV and 15%). On the 26 reactions by which the slabs' methods were checked, the mean absolute error was 0.72 eV (21% of the mean size) in ωB97M-V, 0.85 (25%) in ωB97M(2) and 0.32 (9.4%) in CCSD(T). On the 3 that burn ligands, the mean absolute error was 1.68 eV (2.7% of the mean size) in ωB97M-V, 1.68 (2.7%) in ωB97M(2) and 0.32 (2.1%) in CCSD(T) (on the 1 that gave a value). No scored case had Rh or Ir. The double hybrid ωB97M(2) can break down on Ni and Co complexes: it gives 4.0 eV for Ni(CO)4 → Ni + 4 CO, over twice CCSD(T)'s 1.9. No scored case had Co.", "enthalpy_at_25_°C_eV": {"CCSD(T)": 4.19, "ωB97M-V": 3.37, "ωB97M(2)": 4.65}}}, "doses": [{"dose": "Ni(CH2CHCH2)2", "sum": "Ni(CH2CHCH2)2(g) → Ni(s) + 7/2 H2(g) + 3 CHC*", "steps": [{"step": "Ni(CH2CHCH2)2(g) → Ni(CH2CHCH2)2*", "rev-vdW-DF2": [-2.07, 0.0, 3.8, 3.8, 3.8], "r²SCAN+rVV10": [-2.34, 0.0, 3.8, 3.8, 3.8], "optB88-vdW": [-1.94, 0.0, 3.8, 3.8, 3.8], "RPBE": [-0.03, 0.0, -0.3, -0.4, -0.4]}, {"step": "Ni(CH2CHCH2)2* → Ni(CH2CHCH2)* + CH2CHCH2*", "note": "Its top is the highest of several saddles.", "rev-vdW-DF2": [-0.16, 0.36, 9.3, 10.0, 10.5], "r²SCAN+rVV10": [-0.11, 0.38, 9.1, 9.8, 10.3], "optB88-vdW": [-0.21, 0.27, 10.2, 10.7, 11.1], "RPBE": [-0.51, 0.33, 9.6, 10.3, 10.7], "bonds_at_the_saddle": "Ni–C 3.30 Å", "log10_prefactor": 13.1}, {"step": "Ni(CH2CHCH2)* → Ni* + CH2CHCH2*", "rev-vdW-DF2": [0.11, 0.42, 7.8, 8.5, 9.0], "r²SCAN+rVV10": [-0.05, 0.32, 8.9, 9.4, 9.8], "optB88-vdW": [0.26, 0.46, 7.4, 8.1, 8.7], "RPBE": [0.72, 0.9, 2.7, 4.3, 5.4], "bonds_at_the_saddle": "Ni–C 2.65 Å", "log10_prefactor": 12.2}, {"step": "CH2CHCH2* → CH2CHCH* + H*", "times": "2", "rev-vdW-DF2": [0.0, 0.55, 8.3, 9.1, 9.7], "r²SCAN+rVV10": [0.01, 0.59, 7.9, 8.8, 9.4], "optB88-vdW": [0.04, 0.6, 7.8, 8.7, 9.4], "RPBE": [0.07, 0.62, 7.5, 8.5, 9.2], "bonds_at_the_saddle": "C–H 1.75 Å", "log10_prefactor": 14.0}, {"step": "CH2CHCH* → CHCHCH* + H*", "times": "2", "rev-vdW-DF2": [-0.13, 0.45, 9.5, 10.1, 10.6], "r²SCAN+rVV10": [-0.06, 0.5, 8.9, 9.7, 10.3], "optB88-vdW": [-0.11, 0.49, 9.0, 9.8, 10.3], "RPBE": [-0.05, 0.51, 8.8, 9.6, 10.2], "bonds_at_the_saddle": "C–H 1.70 Å", "log10_prefactor": 14.1}, {"step": "CHCHCH* → C2H2* + CH*", "times": "2", "rev-vdW-DF2": [-0.28, 0.75, 5.2, 6.6, 7.6], "r²SCAN+rVV10": [-0.17, 0.81, 4.7, 6.1, 7.1], "optB88-vdW": [-0.23, 0.83, 4.5, 6.0, 7.0], "RPBE": [-0.25, 0.81, 4.7, 6.1, 7.2], "bonds_at_the_saddle": "C–C 1.98 Å", "log10_prefactor": 13.2}, {"step": "2 CH* → C2H2*", "rev-vdW-DF2": [-0.32, 0.75, 5.0, 6.5, 7.4], "r²SCAN+rVV10": [-0.52, 0.66, 6.0, 7.3, 8.1], "optB88-vdW": [-0.28, 0.78, 4.6, 6.1, 7.2], "RPBE": [-0.31, 0.78, 4.7, 6.2, 7.2], "bonds_at_the_saddle": "C–C 1.90 Å", "log10_prefactor": 13.0}, {"step": "C2H2* → CHC* + H*", "times": "3", "rev-vdW-DF2": [0.31, 1.13, 2.9, 4.8, 6.1], "r²SCAN+rVV10": [0.29, 1.13, 2.9, 4.8, 6.2], "optB88-vdW": [0.34, 1.17, 2.4, 4.4, 5.8], "RPBE": [0.39, 1.24, 1.7, 3.9, 5.3], "bonds_at_the_saddle": "C–H 1.77 Å", "log10_prefactor": 14.7}, {"step": "2 H* → H2*, with no saddle by assumption", "times": "7/2", "note": "Many starts of H2* fell apart as they relaxed on the learned potential PET-MAD, so the simulation lets it split and rejoin with no saddle, beside any path that has one. DFT didn't test that.", "reaction_energy_eV": {"rev-vdW-DF2": 0.82, "r²SCAN+rVV10": 0.85, "optB88-vdW": 0.79, "RPBE": 0.76}}, {"step": "H2* → H2(g)", "times": "7/2", "rev-vdW-DF2": [0.26, 0.26, 11.8, 12.2, 12.4], "r²SCAN+rVV10": [0.35, 0.35, 10.9, 11.4, 11.7], "optB88-vdW": [0.2, 0.2, 12.5, 12.7, 12.9], "RPBE": [0.0, 0.0, 13.0, 13.1, 13.1], "log10_prefactor": 14.4}, {"step": "Ni* → Ni(s)", "reaction_energy_eV": {"rev-vdW-DF2": -1.17, "r²SCAN+rVV10": -1.26, "optB88-vdW": -1.11, "RPBE": -1.05}}]}, {"dose": "H2O", "sum": "12 H2O(g) + 3 CHC* → 6 CO2(g) + 27/2 H2(g)", "steps": [{"step": "H2O(g) → H2O*", "times": "12", "rev-vdW-DF2": [-0.44, 0.0, 5.3, 5.2, 5.2], "r²SCAN+rVV10": [-0.59, 0.0, 5.3, 5.2, 5.2], "optB88-vdW": [-0.46, 0.0, 5.3, 5.2, 5.2], "RPBE": [-0.05, 0.0, 3.5, 3.6, 3.8]}, {"step": "CO2* → CO2(g)", "times": "6", "rev-vdW-DF2": [0.15, 0.15, 12.5, 12.6, 12.7], "r²SCAN+rVV10": [0.22, 0.22, 11.8, 12.0, 12.2], "optB88-vdW": [0.21, 0.21, 11.9, 12.1, 12.3], "RPBE": [-0.08, 0.0, 13.0, 13.1, 13.1], "log10_prefactor": 14.0}, {"step": "C2H2* → 2 CH*", "times": "3", "rev-vdW-DF2": [0.32, 1.07, 2.0, 4.0, 5.3], "r²SCAN+rVV10": [0.52, 1.18, 0.8, 2.9, 4.4], "optB88-vdW": [0.28, 1.07, 2.0, 4.0, 5.3], "RPBE": [0.31, 1.09, 1.8, 3.8, 5.2], "bonds_at_the_saddle": "C–C 1.90 Å", "log10_prefactor": 13.3}, {"step": "HCO* → CO* + H*", "times": "6", "rev-vdW-DF2": [-1.26, 0.21, 11.3, 11.7, 11.9], "r²SCAN+rVV10": [-1.22, 0.16, 11.8, 12.1, 12.2], "optB88-vdW": [-1.21, 0.25, 10.9, 11.3, 11.6], "RPBE": [-1.31, 0.22, 11.2, 11.6, 11.8], "bonds_at_the_saddle": "C–H 1.17 Å", "log10_prefactor": 13.5}, {"step": "CHC* + H* → C2H2*", "times": "3", "rev-vdW-DF2": [-0.31, 0.82, 5.1, 6.6, 7.7], "r²SCAN+rVV10": [-0.29, 0.84, 4.9, 6.5, 7.6], "optB88-vdW": [-0.34, 0.83, 4.9, 6.5, 7.6], "RPBE": [-0.39, 0.85, 4.8, 6.3, 7.5], "bonds_at_the_saddle": "C–H 1.77 Å", "log10_prefactor": 13.8}, {"step": "2 H* → H2*, with no saddle by assumption", "times": "27/2", "values": "as above"}, {"step": "H2* → H2(g)", "times": "27/2", "values": "as above"}, {"step": "CO* + O* → CO2*", "times": "6", "rev-vdW-DF2": [1.13, 1.62, -3.8, -0.8, 1.4], "r²SCAN+rVV10": [1.22, 1.52, -2.7, 0.1, 2.1], "optB88-vdW": [1.07, 1.62, -3.7, -0.7, 1.4], "RPBE": [0.49, 1.59, -3.4, -0.5, 1.6], "bonds_at_the_saddle": "O–C 1.59 Å", "log10_prefactor": 13.5}, {"step": "H2O* + O* → 2 OH*", "times": "12", "rev-vdW-DF2": [-0.25, 0.35, 8.7, 9.2, 9.6], "r²SCAN+rVV10": [-0.7, 0.13, 11.0, 11.1, 11.2], "optB88-vdW": [-0.26, 0.33, 8.9, 9.4, 9.8], "RPBE": [0.01, 0.45, 7.6, 8.3, 8.8], "bonds_at_the_saddle": "O–H 1.65 Å, H–O 1.02 Å", "log10_prefactor": 12.3}, {"step": "OH* → H* + O*", "times": "24", "rev-vdW-DF2": [-0.22, 1.03, 4.0, 5.6, 6.8], "r²SCAN+rVV10": [-0.03, 1.27, 1.5, 3.6, 5.0], "optB88-vdW": [-0.19, 1.09, 3.4, 5.1, 6.3], "RPBE": [-0.18, 1.05, 3.9, 5.5, 6.7], "bonds_at_the_saddle": "O–H 1.32 Å", "log10_prefactor": 14.7}, {"step": "CH* + O* → HCO*", "times": "6", "rev-vdW-DF2": [0.52, 1.46, -2.2, 0.5, 2.4], "r²SCAN+rVV10": [0.6, 1.5, -2.7, 0.2, 2.1], "optB88-vdW": [0.49, 1.47, -2.3, 0.4, 2.4], "RPBE": [0.38, 1.47, -2.3, 0.5, 2.4], "bonds_at_the_saddle": "C–O 1.78 Å", "log10_prefactor": 13.4}]}]}, "competing_reactions": {"fastest_steps_of_each_reactant_and_ligand": {"Ni(CH2CHCH2)2*": [{"step": "Ni(CH2CHCH2)2* → Ni(CH2CHCH2)* + CH2CHCH2*", "values": "as above"}, {"step": "Ni(CH2CHCH2)2* → Ni(CH2CHCH2)(CH2CHCH)* + H*", "rev-vdW-DF2": [-0.48, 0.53, 8.9, 9.7, 10.3], "r²SCAN+rVV10": [-0.52, 0.54, 8.9, 9.7, 10.3], "optB88-vdW": [-0.47, 0.57, 8.6, 9.4, 10.0], "RPBE": [-0.61, 0.6, 8.2, 9.2, 9.8], "bonds_at_the_saddle": "C–H 1.74 Å", "log10_prefactor": 14.4}, {"step": "Ni(CH2CHCH2)2* + H* → Ni(CH2CHCH2)* + CH3CHCH2*", "note": "Its top is the highest of several saddles.", "rev-vdW-DF2": [0.09, 1.1, 1.6, 3.6, 5.1], "r²SCAN+rVV10": [0.2, 1.1, 1.6, 3.7, 5.2], "optB88-vdW": [-0.09, 1.1, 1.6, 3.7, 5.2], "RPBE": [-0.59, 1.1, 1.6, 3.7, 5.2], "bonds_at_the_saddle": "Ni–C 2.07 Å, C–H 1.51 Å", "log10_prefactor": 13.4}, {"step": "Ni(CH2CHCH2)2* → Ni(CH2CHCH2)2(g)", "rev-vdW-DF2": [2.07, 2.07, -4.6, -0.7, 2.0], "r²SCAN+rVV10": [2.34, 2.34, -7.5, -3.1, 0.0], "optB88-vdW": [1.94, 1.94, -3.2, 0.5, 3.0], "RPBE": [0.03, 0.03, 13.0, 13.1, 13.1], "log10_prefactor": 17.6}], "H2O*": [{"step": "H2O* → H2O(g)", "rev-vdW-DF2": [0.44, 0.44, 10.6, 11.2, 11.6], "r²SCAN+rVV10": [0.59, 0.59, 9.0, 9.9, 10.5], "optB88-vdW": [0.46, 0.46, 10.4, 11.0, 11.5], "RPBE": [0.05, 0.05, 13.0, 13.1, 13.1], "log10_prefactor": 15.1}, {"step": "H2O* + O* → 2 OH*", "values": "as above"}, {"step": "H2O* → OH* + H*", "rev-vdW-DF2": [-0.47, 0.92, 4.2, 5.6, 6.5], "r²SCAN+rVV10": [-0.73, 1.0, 3.4, 4.9, 6.0], "optB88-vdW": [-0.45, 0.95, 4.0, 5.4, 6.4], "RPBE": [-0.17, 1.01, 3.3, 4.8, 5.9], "bonds_at_the_saddle": "O–H 1.53 Å", "log10_prefactor": 13.7}], "CH2CHCH2*": [{"step": "CH2CHCH2* → CH2CHCH* + H*", "values": "as above"}]}, "the_precursor_alone": {"about": "One dose and purge of the precursor on the clean face at 400 °C, in rev-vdW-DF2's simulation.", "gases_given_off_less_taken_up_per_nm2": {"C2H2(g)": 24, "H2(g)": 24, "Ni(CH2CHCH2)2(g)": -9.5}, "left_on_each_nm2": {"C2*": 4.7, "C*": 0.093}, "one_of_its_routes": "Ni(CH2CHCH2)2(g) → Ni(s) + 3 C2H2(g) + 2 H2(g)", "steps": [{"step": "Ni(CH2CHCH2)2(g) → Ni(CH2CHCH2)2*", "values": "as above"}, {"step": "Ni(CH2CHCH2)2* → Ni(CH2CHCH2)(CH2CHCH)* + H*", "values": "as above"}, {"step": "Ni(CH2CHCH2)(CH2CHCH)* → Ni(CH2CHCH2)* + CH2CHCH*", "rev-vdW-DF2": [0.31, 0.48, 7.5, 8.3, 8.9], "r²SCAN+rVV10": [0.43, 0.43, 8.3, 8.9, 9.4], "optB88-vdW": [0.3, 0.52, 7.1, 7.9, 8.6], "RPBE": [0.16, 0.76, 4.6, 5.9, 6.8], "bonds_at_the_saddle": "Ni–C 3.12 Å", "log10_prefactor": 12.5}, {"step": "Ni(CH2CHCH2)* → Ni* + CH2CHCH2*", "values": "as above"}, {"step": "CH2CHCH2* → CH2CHCH* + H*", "values": "as above"}, {"step": "CH2CHCH* → CHCHCH* + H*", "times": "2", "values": "as above"}, {"step": "CHCHCH* → C2H2* + CH*", "times": "2", "values": "as above"}, {"step": "2 CH* → C2H2*", "values": "as above"}, {"step": "C2H2* → C2H2(g)", "times": "3", "rev-vdW-DF2": [2.83, 2.83, -12.8, -7.6, -4.0], "r²SCAN+rVV10": [2.99, 2.99, -14.6, -9.1, -5.3], "optB88-vdW": [2.65, 2.65, -10.9, -6.1, -2.7], "RPBE": [1.99, 1.99, -3.9, -0.3, 2.2], "log10_prefactor": 17.2}, {"step": "2 H* → H2*, with no saddle by assumption", "times": "2", "values": "as above"}, {"step": "H2* → H2(g)", "times": "2", "values": "as above"}, {"step": "Ni* → Ni(s)", "values": "as above"}]}, "by_thermodynamics": {"about": "Each reactant's most favourable overall reaction by itself or with the film, whatever its rate, among the calculated solids and this network's gases, by rev-vdW-DF2's free energy at 300 °C.", "Ni(CH2CHCH2)2": {"reaction": "Ni(CH2CHCH2)2(g) → Ni(s) + 7/2 C(s) + 5/2 CH4(g)", "electronic energy, and free energy at 200, 300 and 400 °C with each gas at 1 bar, in eV": {"rev-vdW-DF2": [-3.86, -4.63, -4.77, -4.91], "r²SCAN+rVV10": [-4.01, -4.77, -4.92, -5.06], "optB88-vdW": [-3.89, -4.66, -4.8, -4.94], "RPBE": [-3.27, -4.04, -4.18, -4.32]}, "agreement": "The functionals agree on the sign at 300 °C, where they differ by up to 0.74 eV, or 16% of its mean size."}, "H2O": "none"}, "decomposition_in_the_gas": {"method": "Single points in Gaussian bases in our DFT code, on PBE0-D3(BJ) structures, for the single steps that a search with the learned potential OrbMol-v2 found likeliest. Saddles have transition-state theory's rates, and bonds that break without one a ceiling, from rejoining at every collision. The rates are for 10 Pa of the vapour in 100 Pa of N2, and are forward ones alone, so less is lost where the products rejoin. Surfaces, chains and routes of several steps aren't counted, and can be far faster. Against 5 measured rates of silanes' and aluminium alkyls' eliminations at high pressure, the rates were off by a mean factor of 18.1 in ωB97M-V, 19.8 in PBE0-D3(BJ) and 86.0 in r²SCAN-D4. As free-energy barriers, in ωB97M-V, 8 differences between them of over 0.2 eV (0.68 on average) were 29% off, and 100% had the right sign. So ωB97M-V missed our pass mark (tenfold, with differences under 50% off and 85% right in sign). No transition metal's rate was checked, nor the slowing at low pressure. These rates aren't in the simulation.", "Ni(CH2CHCH2)2": {"fastest_at_400_°C": "Ni(CH2CHCH2)2 → Ni + CH2CHCH2CH2CHCH2", "doubts": ["Some of these results are doubtful; see the notes after them."], "log10 of a ceiling on the calculated channels' forward rate per second at 200, 300 and 400 °C": {"ωB97M-V": [-9.1, -4.5, -1.2], "PBE0-D3(BJ)": [-11.0, -6.0, -2.5], "r²SCAN-D4": [-18.6, -11.8, -7.0], "ωB97M(2)": [-25.7, -17.7, -12.1], "CCSD(T)": [-18.4, -12.1, -7.7]}, "notes_on_the_results": {"doubts": ["The fastest channel, Ni(CH2CHCH2)2 → Ni + CH2CHCH2CH2CHCH2, needs a change of spin, so its real rate may be lower by many powers of ten.", "ωB97M-V's energy of Ni(CH2CHCH2)2 → Ni + CH2CHCH2CH2CHCH2 is 84 kJ/mol below CCSD(T)'s 334 (both electronic), so the main value is unsure.", "The energy of Ni(CH2CHCH2)2 → Ni + CH2CHCH2CH2CHCH2 by ωB97M(2) lies 66 kJ/mol outside the other functionals' 250 to 357 (all electronic). Either side may be wrong."]}}, "H2O": {"fastest_at_400_°C": "H2O → OH + H", "log10 of a ceiling on the calculated channels' forward rate per second at 200, 300 and 400 °C": {"ωB97M-V": [-45.4, -36.0, -29.4], "PBE0-D3(BJ)": [-44.1, -35.0, -28.5], "r²SCAN-D4": [-44.1, -34.9, -28.5], "ωB97M(2)": [-45.7, -36.3, -29.6], "CCSD(T)": [-45.7, -36.3, -29.6]}}}}, "simulated_growth": {"about": "Simulated every 25 °C. Growth is the metal's atoms a nm² in the last cycle, and counts from 0.15. It's unlimited, as in chemical vapour deposition, if it's over 30 or if a dose of the precursor by itself still deposits over a quarter as much after 200 to 1,900 s of it, on the shared steps, which lack any traps or routes that this cycle's add. That deposit may then still be changing, by tenfold or more. What one reactant deposits otherwise is named at about that share, and etching is a net loss of the metal. Such rates assume an endless supply of gas. Self-limited growth needn't be saturated, since the cycle may clear the residues that stop a reactant by itself. A window is where growth is self-limited, the metal's share of the deposit is within 9 at.% of the film's, the precursor doesn't go on depositing with its residues, and no foreign solid is named. One is named only if it's favoured at the end of every dose (in unlimited growth, of the precursor's), among the elements and the incomplete set of compounds, nearly all binary, that were calculated. The face also has to hold over one atom a nm² of each of its foreign elements, even if only in whole ligands, so a solid may be favoured within a window too. Of several, the one that gains most for each of its atoms is named, though another may be more stable. Wherever growth passed those tests as self-limited, up to five cycles were also run with the precursor's dose 100 times as long, and likewise with that of any co-reactant with Al or Zn. The precursor's part of a deposit is its metal, and that co-reactant's is all the rest. Unless that part was then under 4.5 atoms a nm², or under 7.5 times the usual growth, whole runs followed with the dose 10 and 100 times as long, and one that swings gives its mean. A rise from one length to the next is steep if each usual dose's length adds over 0.15 atoms a nm², and over a quarter of the usual growth. Growth doesn't count as self-limited where that part passes 45 atoms a nm² (80 for the precursor on a metal, with a co-reactant of Si or B, or with one of Al or Zn where the precursor alone deposits under 0.15) with or after a steep rise, even if it then levels off. Where the hundredfold dose gave under 45, but over 13.5 and over 22.5 times the usual growth, a dose 1,000 times as long was run too, which counts only if its own rise is steep. All those runs start from the clean face, which a longer dose can poison sooner, so a rise can be missed. The amounts are given up to 400 °C, and not for the further runs. All four functionals put every checked deposition from a halide, a carbonyl or RuO4 too far uphill, by about half of its enthalpy's mean size, so a lack of growth, or etching, may be false even where they agree.", "doubt": "With no Hubbard U, rev-vdW-DF2 forms NiO from its elements with a static energy of -1.50 eV, 40% less in size than r²SCAN+rVV10's -2.51, so it may miss an oxide. The precursor's carbon has no sink in the model's main runs, so any that stays shuts the face, and limits the growth by assumption. A lack of deposition by the precursor alone, or a window's upper end, is therefore no sign that it's stable. In the other limit, if its carbon can also become graphite with no barrier, which may be too easy, the precursor alone first goes on depositing at 150 °C in rev-vdW-DF2. Only bare C atoms and chains become graphite, so any other fragments can jam the face, and delay that by over 100 K.", "rev-vdW-DF2": {"outcomes": {"50 to 175 °C": "no growth of Ni, with solid C favoured", "200 °C": "self-limited growth, with solid C favoured", "225 °C": "growth, with solid C favoured; the deposit rises steeply with a longer dose of Ni(CH2CHCH2)2, to several layers", "250 °C": "growth; the deposit rises steeply with a longer dose of Ni(CH2CHCH2)2, to several layers", "275 to 400 °C": "unlimited growth, with solid C favoured", "425 to 475 °C": "unlimited growth, with solid C favoured; the precursor by itself deposits more if its residues can form Ni3C (which is unstable to its elements at 300 °C, and so stands for an impure film)", "500 to 650 °C": "unlimited growth, with solid C favoured"}, "°C": [100, 150, 200, 250, 300, 350, 400], "Ni in a cycle": [0, 0.044, 0.45, 2.5, 4.2, 7.5, 11], "Ni from the precursor alone, with no sink for its carbon": [0, 0.011, 0.11, 0.49, 1.3, 3.2, 7.0], "Ni from the precursor alone, if its residues can form solids, and its carbon graphite, with no barrier": [0, 0.76, 9.8, 160, 1800, 14000, 76000], "atoms a nm² in a cycle with longer doses of Ni(CH2CHCH2)2": {"200 °C": {"times as long": [1, 10, 100], "Ni": [0.45, 1.6, 13]}, "225 °C": {"times as long": [1, 10, 100, 1000], "Ni": [1.2, 4.2, 34, 330]}, "250 °C": {"times as long": [1, 10, 100], "Ni": [2.5, 8.5, 68]}}, "C left in broken ligands by its first dose": [10, 11, 9.6, 9.5, 9.5, 9.5, 9.5], "at_175_°C_where_the_cycles_give_no_growth": {"left_on_each_nm2": {"O*": 6.0, "CHC*": 3.8, "C2H2*": 0.84, "C2*": 0.066}, "most_limiting_step": "C2* + O* → CCO*, in the dose and purge of Ni(CH2CHCH2)2. Its barrier on the bare face is 1.76 eV. Made ten times faster both ways, it raises the growth a few cycles later from 0.15 to 0.25, the most of 22 tried that pile up no residue. Over the last 20 of 200 more cycles the mean growth is 0.26 with that haste, and 0.15 without."}}, "r²SCAN+rVV10": {"outcomes": {"50 to 175 °C": "no growth of Ni, with solid C favoured", "200 to 225 °C": "self-limited growth, with solid C favoured", "250 to 300 °C": "self-limited growth", "325 °C": "growth; the deposit rises steeply with a longer dose of Ni(CH2CHCH2)2, to several layers", "350 to 650 °C": "unlimited growth, with solid C favoured"}, "°C": [100, 150, 200, 250, 300, 350, 400], "Ni in a cycle": [0, 0.011, 0.28, 1.9, 2.5, 4.1, 5.3], "Ni from the precursor alone, with no sink for its carbon": [0, 0, 0.0081, 0.043, 0.26, 1.2, 2.2], "Ni from the precursor alone, if its residues can form solids, and its carbon graphite, with no barrier": [0, 0.62, 8.5, 140, 1700, 13000, 74000], "atoms a nm² in a cycle with longer doses of Ni(CH2CHCH2)2": {"275 °C": {"times as long": [1, 10, 100], "Ni": [2.1, 4.3, 26]}, "300 °C": {"times as long": [1, 10, 100], "Ni": [2.5, 8.1, 58]}, "325 °C": {"times as long": [1, 10, 100], "Ni": [3.3, 14, 110]}}, "C left in broken ligands by its first dose": [10, 11, 9.7, 9.5, 9.5, 9.5, 9.5], "at_175_°C_where_the_cycles_give_no_growth": {"left_on_each_nm2": {"O*": 6.7, "CHC*": 3.3, "C2H2*": 1.3, "C2*": 0.17}, "most_limiting_step": "C2* + O* → CCO*, in the dose and purge of Ni(CH2CHCH2)2. Its barrier on the bare face is 1.91 eV. Made ten times faster both ways, it raises the growth a few cycles later from 0.045 to 0.091, the most of 18 tried that pile up no residue. Over the last 20 of 200 more cycles the mean growth is 0.091 with that haste, and 0.045 without."}}, "optB88-vdW": {"outcomes": {"50 to 150 °C": "no growth of Ni, with solid C favoured", "175 to 650 °C": "unlimited growth, with solid C favoured"}, "°C": [100, 150, 200, 250, 300, 350, 400], "Ni in a cycle": [0.0075, 0.072, 0.66, 4.8, 19, 53, 80], "Ni from the precursor alone, with no sink for its carbon": [0, 0.051, 0.25, 2.0, 14, 46, 75], "Ni from the precursor alone, if its residues can form solids, and its carbon graphite, with no barrier": [0.0069, 0.29, 5.3, 67, 790, 6300, 36000], "C left in broken ligands by its first dose": [13, 11, 9.5, 9.5, 9.5, 9.5, 9.5], "at_150_°C_where_the_cycles_give_no_growth": {"left_on_each_nm2": {"O*": 5.7, "CHC*": 3.0, "C2H2*": 1.0, "CH3C*": 0.71}, "most_limiting_step": "Ni(CH2CHCH2)2* → Ni(CH2CHCH2)(CH2CHCH)* + H*, in the dose and purge of Ni(CH2CHCH2)2. Its barrier on the bare face is 0.57 eV. Made ten times faster both ways, it raises the growth a few cycles later from 0.072 to 0.22, the most of 20 tried that pile up no residue. Over the last 20 of 200 more cycles the mean growth is 0.22 with that haste, and 0.072 without."}}, "RPBE": {"outcomes": {"50 to 100 °C": "no growth of Ni", "125 to 250 °C": "no growth of Ni, with solid C favoured", "275 to 550 °C": "no growth of Ni", "575 to 650 °C": "unlimited growth"}, "°C": [100, 150, 200, 250, 300, 350, 400], "Ni in a cycle": [0, 0, 0, 0.0083, 0.019, 0.03, 0.046], "Ni from the precursor alone, with no sink for its carbon": [0, 0, 0, 0, 0.0069, 0.012, 0.02], "Ni from the precursor alone, if its residues can form solids, and its carbon graphite, with no barrier": [0, 0, 0.0061, 0.011, 0.019, 0.031, 0.047], "C left in broken ligands by its first dose": [0.0079, 0.019, 0.036, 0.067, 0.11, 0.18, 0.27], "at_400_°C_where_the_cycles_give_no_growth": {"left_on_each_nm2": {"O*": 4.8}, "most_limiting_step": "Ni(CH2CHCH2)2* → Ni(CH2CHCH2)* + CH2CHCH2*, in the dose and purge of Ni(CH2CHCH2)2. Its barrier on the bare face is 0.33 eV. Made ten times faster both ways, it raises the growth a few cycles later from 0.046 to 0.35, the most of 25 tried that pile up no residue. Over the last 20 of 200 more cycles the mean growth is 0.35 with that haste, and 0.046 without."}}, "rev-vdW-DF2, if every adsorbate crowds every other": {"50 to 175 °C": "no growth of Ni, with solid C favoured", "200 to 650 °C": "unlimited growth, with solid C favoured"}}, "one_simulated_cycle": {"about": "Cycle 4 of rev-vdW-DF2's simulation at 250 °C, on each nm². Only the largest amounts are given.", "doses": [{"dose": "Ni(CH2CHCH2)2", "gases_given_off_less_taken_up": {"H2(g)": 8.4, "Ni(CH2CHCH2)2(g)": -2.5, "C2H2(g)": 2.1, "CO(g)": 1.0, "CO2(g)": 0.4, "H2O(g)": 0.39}, "left_after_its_purge": {"O*": 4.6, "CHC*": 3.2, "C2*": 1.4, "C2H2*": 0.058}}, {"dose": "H2O", "gases_given_off_less_taken_up": {"H2(g)": 23, "H2O(g)": -21, "CO2(g)": 9.4, "CO(g)": 0.059}, "left_after_its_purge": {"O*": 6.8}}]}, "simulated_window_up_to_400_°C": {"rev-vdW-DF2": "none", "r²SCAN+rVV10": "250 to 300 °C", "optB88-vdW": "none", "RPBE": "none", "agreement": "The functionals disagree on whether there is one.", "rev-vdW-DF2, if every adsorbate crowds every other": "none", "what the precursor's own deposition leaves of each window if its carbon can also become graphite with no barrier": {"r²SCAN+rVV10": "none"}, "solids_within_a_cycle": "At 250 °C rev-vdW-DF2 favours solid C after Ni(CH2CHCH2)2, by 1.19 eV an atom. The model keeps such atoms on top, for another dose to remove, so a real film may be less pure, or that solid.", "self-limited growth, without the window's other conditions": {"rev-vdW-DF2": "200 °C", "r²SCAN+rVV10": "200 to 300 °C", "optB88-vdW": "none", "RPBE": "none"}}}